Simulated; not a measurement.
{"formula": "MgMn2(PO4)2F2", "space_group": "P1", "property": "electric field gradients and quadrupole couplings", "method": {"name": "r²SCAN+U (U = 1.7 eV on Mn)", "program": "dft", "known_error": "In our tests on 74 crystals, none a known magnet or with a U, 83 quadrupole couplings lay typically 10% from the measured ones, but small ones can be far off, and in four salts with nearly degenerate d orbitals Fe's Mössbauer splittings were mostly 1.6 to 3 times too large."}, "notes": ["The gradients are for atoms at rest. Vzz is the tensor's principal value of largest size. A coupling is the size of eQVzz/h, for the isotope's tabulated quadrupole moment Q (Stone, IAEA, INDC(NDS)-0833, 2021). A site's number counts its element's sites in the structure's order.", "The gradients are those of the magnetic state, whose order, uneven filling of the orbitals or slight distortion can give a site a gradient or an asymmetry that the structure's symmetry forbids. Where it makes a site's atoms differ, the largest is given. An NQR line leaves out the hyperfine field of that order, which would split it.", "The remaining notes are on the crystal's structure and ground state.", "In our tests on oxides, the gap in r²SCAN with a U missed measured ones by 0.5 eV on average, and was about as often too wide as too narrow.", "r²SCAN+U can choose the wrong magnetic order, or give one to a crystal that really has none."], "caution": "The crystal's structure or ground state is in some doubt; see the notes after the results.", "values": {"sites": {"Mg": {"Vzz_1e21_V_per_m2": 1.54, "asymmetry": 0.76, "isotope": "25Mg", "quadrupole_coupling_size_MHz": 7.4, "highest_NQR_line_MHz": 2.04}, "Mn1": {"Vzz_1e21_V_per_m2": -5.14, "asymmetry": 0.1, "Vzz_axis": "at 88° to its shortest bond (to F)", "isotope": "55Mn", "quadrupole_coupling_size_MHz": 41.0, "highest_NQR_line_MHz": 12.3}, "Mn2": {"Vzz_1e21_V_per_m2": -2.43, "asymmetry": 0.3, "Vzz_axis": "towards a neighbouring F", "isotope": "55Mn", "quadrupole_coupling_size_MHz": 19.4, "highest_NQR_line_MHz": 5.71}, "P1": {"Vzz_1e21_V_per_m2": 2.64, "asymmetry": 0.41}, "P2": {"Vzz_1e21_V_per_m2": -2.06, "asymmetry": 0.5}, "O1": {"Vzz_1e21_V_per_m2": 9.35, "asymmetry": 0.6, "isotope": "17O", "quadrupole_coupling_size_MHz": 5.78, "highest_NQR_line_MHz": 1.64}, "O2": {"Vzz_1e21_V_per_m2": 10.8, "asymmetry": 0.41, "isotope": "17O", "quadrupole_coupling_size_MHz": 6.66, "highest_NQR_line_MHz": 1.94}, "O3": {"Vzz_1e21_V_per_m2": 8.59, "asymmetry": 0.6, "isotope": "17O", "quadrupole_coupling_size_MHz": 5.31, "highest_NQR_line_MHz": 1.5}, "O4": {"Vzz_1e21_V_per_m2": 9.35, "asymmetry": 0.54, "isotope": "17O", "quadrupole_coupling_size_MHz": 5.79, "highest_NQR_line_MHz": 1.65}, "O5": {"Vzz_1e21_V_per_m2": 9.68, "asymmetry": 0.56, "isotope": "17O", "quadrupole_coupling_size_MHz": 5.99, "highest_NQR_line_MHz": 1.7}, "O6": {"Vzz_1e21_V_per_m2": 8.74, "asymmetry": 0.44, "isotope": "17O", "quadrupole_coupling_size_MHz": 5.41, "highest_NQR_line_MHz": 1.57}, "O7": {"Vzz_1e21_V_per_m2": 10.2, "asymmetry": 0.52, "isotope": "17O", "quadrupole_coupling_size_MHz": 6.3, "highest_NQR_line_MHz": 1.8}, "O8": {"Vzz_1e21_V_per_m2": 10.0, "asymmetry": 0.21, "isotope": "17O", "quadrupole_coupling_size_MHz": 6.2, "highest_NQR_line_MHz": 1.84}, "F1": {"Vzz_1e21_V_per_m2": -8.12, "asymmetry": 0.73}, "F2": {"Vzz_1e21_V_per_m2": 12.4, "asymmetry": 0.17}}}, "structure": {"cell": {"a": 5.129, "b": 5.35, "c": 7.379, "alpha": 107.37, "beta": 108.01, "gamma": 98.68}, "sites": [["Mg", "1a", 0, 0, 0], ["Mn", "1a", 0.4582, 0.7476, 0.176], ["Mn", "1a", 0.9547, 0.2608, 0.6555], ["P", "1a", 0.366, 0.3091, 0.406], ["P", "1a", 0.5506, 0.2154, 0.9289], ["O", "1a", 0.2215, 0.1121, 0.8232], ["O", "1a", 0.2341, 0.3904, 0.5662], ["O", "1a", 0.2588, 0.4124, 0.2312], ["O", "1a", 0.2628, 0.9926, 0.288], ["O", "1a", 0.6379, 0.5255, 0.0303], ["O", "1a", 0.6505, 0.0648, 0.0733], ["O", "1a", 0.6899, 0.4105, 0.5136], ["O", "1a", 0.71, 0.1318, 0.7821], ["F", "1a", 0.12, 0.6569, 0.927], ["F", "1a", 0.7788, 0.887, 0.4146]], "relaxed_in": "r²SCAN+U (U = 1.7 eV on Mn)", "starting_structure": "a calculated one from the Materials Project"}, "ground_state": {"method": "r²SCAN+U", "program": "dft", "energy_above_hull_meV_per_atom": 74, "magnetic_order": "ferromagnetic"}, "notes_on_the_results": {"notes": ["By Löwdin's projections, Mn1's d orbitals hold 4.92 electrons, and dxy + dx²−y² − (dxz + dyz)/2 − dz² is −0.46, with z along the axis of Vzz; Mn2's d orbitals hold 4.93 electrons, and dxy + dx²−y² − (dxz + dyz)/2 − dz² is −0.40, with z along the axis of Vzz. These counts move charge from anions to cations, so they compare only between sites with like neighbours, and to about 0.03 electron. A positive imbalance makes Vzz more positive, but uneven p orbitals, which aren't counted, often outweigh it.", "The remaining notes are on the crystal's structure and ground state.", "Another structure of this formula, one from the Materials Project in space group P-1, lies 18 meV per atom below the crystal.", "The electrons with a U may settle in several states, and this is the lowest that a search found in this cell."]}, "run_times": {"this_property": ["r²SCAN+U single point with electric field gradients (15 atoms, 300 k-points, spin-polarised): 75 s on 16 vCPUs (AMD EPYC).", "r²SCAN+U single point (15 atoms, 300 k-points, spin-polarised): 90 s on 16 vCPUs (AMD EPYC).", "Together these used 44 vCPU-minutes."]}}